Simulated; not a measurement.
{"molecule": "[CuCl]2", "what": "How copper monochloride dimer ionises, takes up an electron and breaks into ions, in the gas", "formula": "Cl2Cu2", "about": "Each species is calculated as one molecule in vacuum, in its lowest form found. Molecules are chosen to fill series, and some have never been made.", "series": ["The ions of the dimer of CuX, in the gas", "Ions by the loss of a monomer from the dimer of CuX, in the gas"], "method": {"program": "PySCF 2.15.1, with density fitting. Our own code converges most of its orbitals, by direct minimisation, moves the atoms, and does some of its sums in a faster order.", "structures": "Relaxed in ωB97X-D3(BJ) and def2-TZVP (def2-SVP on C and H past 12 atoms), with core potentials beyond Kr, and with diffuse s and p functions for an anion. Differences of its forces gave the harmonic vibrations. Hirshfeld's charges and spins rest on spherical, spin-restricted Hartree–Fock atoms in their ground configurations, with fractional fillings.", "search": "A neutral's shapes, conformers and spins were searched with the learned potential OrbMol-v2, and then with DFT. Each ion was relaxed in its likely spins, first in def2-SVP, from the neutral's structure, from forms that the potential proposed and, with up to 8 atoms, from stretched and bent ones. It's the lowest form that any start reached, even if its bonds changed. Other isomers weren't searched for, and may lie lower. For [(CuCl)2]⁻, a low form with other bonds that the search had passed over was then tried in ωB97M-V. Whatever its spin, such a further form is given only if, with the shared terms, it's over 0.05 eV below the first in ωB97M-V, and below it in another functional too.", "energies": "Differences of single points on those structures, with all electrons and scalar relativity (X2C), in x2c-TZVPPall with diffuse s, p and d functions (on H, x2c-TZVPall with a diffuse s). Each electronic state is the lowest found in ωB97X-D3(BJ), and the other methods start from it. Open shells are unrestricted, and so is a singlet where that was found to lower it. The main method is ωB97M-V, whose VV10 term is added after convergence, and B2GP-PLYP is a double hybrid. Each species has the spin that is lowest in ωB97M-V, unless all three other functionals put another lower. PBE0, and r²SCAN more so, tend to spread a hole or an extra electron too widely, which makes such ions too stable. An anion counts only if it holds its electron, in ωB97M-V and at its own structure, since the energy of one that doesn't depends on the basis.", "CCSD(T)": "On BHandHLYP's determinant of the same state, in x2c-QZVPPall with diffuse s to f functions (on H, x2c-TZVPPall with diffuse s and p). The empty orbitals are cut to the natural ones with fillings over about 10⁻⁴, and MP2 adds the rest. The valence is correlated, with the outer core of groups 1 to 12 and the filled d shell of groups 13 and 14. It isn't extrapolated to a complete basis.", "shared_terms": "Every method's value includes the same spin–orbit shift, from two-component X2C with Boettger's screening, in a split-valence basis, with 30% exact and 70% non-collinear Slater exchange, whose spin part is scaled where a transition metal's spin would otherwise change. In tests that scaling itself lowered a state by up to 0.14 eV (2% of an ionisation energy), and which states had it isn't recorded. The shift can also miss much of a degenerate level's lowering, which matters most in small radicals of heavy metals. Adiabatic values and thresholds are for 0 K, with the same unscaled zero-point energies. Vertical ones have none. An affinity is positive where the anion lies below the neutral.", "neutrals_whose_search_was_refined_in_PBE0-D3(BJ)_in_dft": ["[CuCl]2", "CuCl"]}, "checks_against_measurements": ["On 24 measured vertical ionisation energies of transition metals' compounds (d⁰ and d¹⁰ halides and oxides, metallocenes and two carbonyls), ωB97M-V is off by a mean of 0.22 eV (2.3%), which passes the limit of 5% that was set beforehand, as do its trends. Its mean signed error is -0.7%, and its largest is 0.64 eV. Its differences between related molecules are 32% off, and 27 of the 30 that are clearly not zero have the right sign. The other methods' mean errors are PBE0-D3(BJ) 3.5% on 24, r²SCAN-D4 4.2% on 24, B2GP-PLYP-D3(BJ) 4.2% on 24, CCSD(T) 1.6% on 16.", "On 23 measured adiabatic ionisation energies of transition metals' compounds (small oxides, carbonyls, Cp compounds and three monofluorides), ωB97M-V is off by a mean of 0.22 eV (2.9%), which passes the limit of 5% that was set beforehand, as do its trends. It had no case like this one, so this counts as unchecked.", "On 36 measured adiabatic electron affinities of transition metals' compounds (mostly oxides and carbonyls, with only two halides), ωB97M-V is off by a mean of 0.20 eV (9.8%), which passes the limit of 12% that was set beforehand, as do its trends. It had no case like this one, so this counts as unchecked.", "On 14 measured vertical detachment energies (two thirds of them of metal halides' closed-shell anions), ωB97M-V is off by a mean of 0.13 eV (2.7%), but that is too few to judge. It gave no value for 1 more. Its mean signed error is -2.0%, and its largest is 0.22 eV. Its differences between related molecules are 17% off, and 5 of the 5 that are clearly not zero have the right sign. The other methods' mean errors are PBE0-D3(BJ) 11.1% on 14, r²SCAN-D4 15.0% on 14, B2GP-PLYP-D3(BJ) 5.4% on 14, CCSD(T) 1.2% on 14.", "On 16 measured thresholds of dissociative ionisation (of halomethanes, three hydrides and three carbonyls), ωB97M-V is off by a mean of 0.25 eV (2.1%), which passes the limit of 3% that was set beforehand, as do its trends. It had no case like this one, so this counts as unchecked.", "Vertical affinities and the other thresholds have no check of their own."], "check_of_the_search": "120 of these molecules, of up to 25 atoms, were drawn at random and calculated again from other starts, with twice the search. Of 63 main-group ones, 59 kept their ionisation energies and adiabatic affinity within 0.05 eV (about 0.5% of an ionisation energy), and in 1 a value changed by over 0.2 eV or only one search found the ion. Of 57 with a transition metal, 54 kept their ionisation energies and adiabatic affinity within 0.05 eV (about 0.5% of an ionisation energy), and in none a value changed by over 0.2 eV or only one search found the ion.", "check_in_a_second_code": "Psi4 1.11 repeated ωB97M-V's single points for 56 small molecules drawn at random, from its own first guess and with no search for the electronic state. Of 99 adiabatic ionisation energies and affinities, 88 agree within 0.02 eV (about 0.2% of an ionisation energy, or 1% of an affinity), and 9 differ by over 0.1 eV. In 8 of those Psi4's total energies are the higher, as they would be if it stopped in a higher state. The median difference is 0.3 meV. ", "ionisation": {"vertical_ionisation_energy": {"eV": {"ωB97M-V": 9.28, "PBE0-D3(BJ)": 8.99, "r²SCAN-D4": 8.61, "B2GP-PLYP-D3(BJ)": 9.17, "CCSD(T)": 9.41}, "agreement": "They agree on its sign, and span 0.80 eV (9% of ωB97M-V's).", "of_which_eV": {"spin–orbit": -0.02}}, "adiabatic_ionisation_energy": {"eV": {"ωB97M-V": 8.99, "PBE0-D3(BJ)": 8.67, "r²SCAN-D4": 8.32, "B2GP-PLYP-D3(BJ)": 8.88, "CCSD(T)": 9.13}, "agreement": "They agree on its sign, and span 0.81 eV (9% of ωB97M-V's).", "of_which_eV": {"zero-point": 0.01, "spin–orbit": -0.01}}, "the_ion's_relaxation_from_the_neutral's_structure_in_ωB97M-V_eV": -0.31, "the_orbital_that_is_emptied_in_ωB97M-V": {"percent_on": {"Cu 3d": 56, "Cl 3p": 41}, "rms_radius_Å": 1.8, "without_that_electron_it_is_a": "doublet"}}, "attachment": {"vertical_electron_affinity": {"eV": {"ωB97M-V": 0.49, "PBE0-D3(BJ)": 0.83, "r²SCAN-D4": 1.07, "B2GP-PLYP-D3(BJ)": 0.69, "CCSD(T)": 0.72}, "agreement": "They agree on its sign, and span 0.58 eV (118% of ωB97M-V's).", "of_which_eV": {"spin–orbit": 0.0}}, "adiabatic_electron_affinity": {"the_ion_is": "rearranged", "eV": {"ωB97M-V": 1.58, "PBE0-D3(BJ)": 1.75, "r²SCAN-D4": 2.0, "B2GP-PLYP-D3(BJ)": 1.71, "CCSD(T)": 1.74}, "agreement": "They agree on its sign, and span 0.42 eV (27% of ωB97M-V's).", "of_which_eV": {"zero-point": 0.01, "spin–orbit": 0.0}}, "anion's_vertical_detachment_energy": {"the_ion_is": "rearranged", "eV": {"ωB97M-V": 2.26, "PBE0-D3(BJ)": 2.37, "r²SCAN-D4": 2.52, "B2GP-PLYP-D3(BJ)": 2.3, "CCSD(T)": 2.34}, "agreement": "They agree on its sign, and span 0.26 eV (12% of ωB97M-V's).", "of_which_eV": {"spin–orbit": 0.0}}, "the_ion's_relaxation_from_the_neutral's_structure_in_ωB97M-V_eV": -1.09, "the_extra_electron's_orbital_in_the_relaxed_anion_in_ωB97M-V": {"percent_on": {"Cu 4s": 78, "Cl 3p": 9, "Cu 3d": 4, "beyond the free atoms' filled and partly filled shells": 7}, "rms_radius_Å": 2.1, "without_that_electron_it_is_a": "singlet"}, "notes": ["[(CuCl)2]⁻ has 1 bridging ligand, where the neutral has 2.", "A spectrum is unlikely to show the adiabatic value, since that form is so unlike the neutral, and a barrier may lie between them."]}, "breaking": {"a_threshold_is": "The least energy that an electron has to bring, for two parts at rest in their lowest forms. An ion can appear later than that, since no barrier or rate of breaking is calculated, and attachment happens only at the molecule's resonances, which aren't calculated either. A negative threshold means that the step gives out energy. To break a bond into neutrals or an ion pair, an electron usually has to excite the molecule first, which can take several eV more than the energy given. Only the breaks that are listed were calculated, and another, such as one within a ligand or the loss of H2 or HX, may need less.", "breaks": [{"parts": [{"species": "CuCl", "name": "copper monochloride", "spins": {"CuCl": "singlet", "CuCl⁺": "doublet", "CuCl⁻": "doublet"}, "in_ωB97M-V_eV": {"adiabatic ionisation energy": 10.04, "adiabatic electron affinity": 1.28}}], "thresholds": [{"bond dissociation energy at 0 K": "[CuCl]2 → CuCl + CuCl", "eV": {"ωB97M-V": 2.18, "PBE0-D3(BJ)": 2.2, "r²SCAN-D4": 2.38, "B2GP-PLYP-D3(BJ)": 2.24, "CCSD(T)": 2.34}, "agreement": "They agree on its sign, and span 0.20 eV (9% of ωB97M-V's).", "of_which_eV": {"zero-point": -0.03, "spin–orbit": 0.0}}, {"dissociative ionisation": "e⁻ + [CuCl]2 → CuCl⁺ + CuCl + 2 e⁻", "eV": {"ωB97M-V": 12.22, "PBE0-D3(BJ)": 12.14, "r²SCAN-D4": 12.21, "B2GP-PLYP-D3(BJ)": 12.36, "CCSD(T)": 12.47}, "agreement": "They agree on its sign, and span 0.33 eV (3% of ωB97M-V's).", "of_which_eV": {"zero-point": -0.03, "spin–orbit": -0.05}, "dissociation_energy_of_[(CuCl)2]⁺_into_these_in_ωB97M-V_eV": 3.23}, {"dissociative attachment": "e⁻ + [CuCl]2 → CuCl⁻ + CuCl", "eV": {"ωB97M-V": 0.9, "PBE0-D3(BJ)": 0.8, "r²SCAN-D4": 0.81, "B2GP-PLYP-D3(BJ)": 0.91, "CCSD(T)": 1.01}, "agreement": "They agree on its sign, and span 0.21 eV (23% of ωB97M-V's).", "of_which_eV": {"zero-point": -0.04, "spin–orbit": 0.0}, "dissociation_energy_of_[(CuCl)2]⁻_into_these_in_ωB97M-V_eV": 2.48}, {"ion pair": "e⁻ + [CuCl]2 → CuCl⁺ + CuCl⁻ + e⁻", "eV": {"ωB97M-V": 10.94, "PBE0-D3(BJ)": 10.75, "r²SCAN-D4": 10.64, "B2GP-PLYP-D3(BJ)": 11.03, "CCSD(T)": 11.14}, "agreement": "They agree on its sign, and span 0.50 eV (5% of ωB97M-V's).", "of_which_eV": {"zero-point": -0.04, "spin–orbit": -0.05}}]}]}, "structures": [{"species": "[CuCl]2", "spin": "singlet", "in_ωB97X-D3(BJ)": {"parts": [{"part": "Cu", "count": 1, "Hirshfeld_charge_e": 0.33}, {"part": "Cu", "count": 1, "distances_Å": {"Cu–Cu": 2.412}, "Hirshfeld_charge_e": 0.33}, {"part": "Cl", "count": 2, "distances_Å": {"Cu–Cl": [2.263, 2.263]}, "Hirshfeld_charge_e": -0.33}], "zero_point_energy_eV": 0.08, "harmonic_wavenumbers_cm⁻¹": "91 173 175 209 317 326", "atoms_Å": "Cu 0.000 0.000 0.000; Cl -1.322 1.268 -1.328; Cu -1.986 -0.877 -1.051; Cl -0.666 -2.145 0.279"}}, {"species": "[(CuCl)2]⁺", "spin": "doublet", "⟨S²⟩_in_ωB97M-V": 0.76, "starts_relaxed": {"by the learned potential": 14, "by DFT": 6}, "in_ωB97X-D3(BJ)": {"parts": [{"part": "Cu", "count": 1, "Hirshfeld_charge_e": 0.63, "Hirshfeld_spin": 0.3}, {"part": "Cu", "count": 1, "distances_Å": {"Cu–Cu": 2.669}, "Hirshfeld_charge_e": 0.63, "Hirshfeld_spin": 0.3}, {"part": "Cl", "count": 2, "distances_Å": {"Cu–Cl": [2.191, 2.192]}, "Hirshfeld_charge_e": -0.13, "Hirshfeld_spin": 0.2}], "zero_point_energy_eV": 0.088, "harmonic_wavenumbers_cm⁻¹": "71 153 208 265 356 361", "atoms_Å": "Cu 0.000 0.000 0.000; Cl -1.461 0.657 -1.497; Cu -1.923 -1.455 -1.143; Cl -0.461 -2.114 0.350"}}, {"species": "[(CuCl)2]⁻", "spin": "doublet", "⟨S²⟩_in_ωB97M-V": 0.75, "starts_relaxed": {"by the learned potential": 14, "by DFT": 6}, "in_ωB97X-D3(BJ)": {"parts": [{"part": "Cu", "count": 1, "Hirshfeld_charge_e": -0.22, "Hirshfeld_spin": 0.85}, {"part": "Cu", "count": 1, "distances_Å": {"Cu–Cu": 2.661}, "Hirshfeld_charge_e": 0.14, "Hirshfeld_spin": 0.07}, {"part": "Cl", "count": 1, "distances_Å": {"Cu–Cl": [2.181, 2.315]}, "Hirshfeld_charge_e": -0.39, "Hirshfeld_spin": 0.07}, {"part": "Cl", "count": 1, "distances_Å": {"Cu–Cl": [2.138, 4.377]}, "Hirshfeld_charge_e": -0.53, "Hirshfeld_spin": 0.01}], "zero_point_energy_eV": 0.07, "harmonic_wavenumbers_cm⁻¹": "62 100 104 202 275 387", "atoms_Å": "Cu 0.000 0.000 0.000; Cl -1.480 1.057 -1.432; Cu -2.213 -0.973 -1.113; Cl -3.137 -2.895 -0.967"}}], "run_times": ["ωB97X-D3(BJ) relaxations of a neutral species, with its vibrations, and its single points in four functionals and with spin–orbit coupling, and its ions at that structure, its Hartree–Fock orbitals and its dipole in small fields, in PySCF, 2 runs (2 to 4 atoms): 96 to 430 s each on 4 vCPUs (AMD EPYC).", "CCSD(T) in a quadruple-zeta basis, in PySCF, 6 runs (4 atoms): 272 to 6,407 s each on 32 vCPUs (AMD EPYC, Intel Xeon).", "search over the ions' shapes, conformers and spins, with the learned potential OrbMol-v2 (4 atoms): 21 s on 4 vCPUs (AMD EPYC).", "ωB97X-D3(BJ) relaxations of a cation, with its vibrations, and its single points in four functionals and with spin–orbit coupling, in PySCF, 2 runs (2 to 4 atoms): 94 to 632 s each on 4 vCPUs (AMD EPYC).", "ωB97X-D3(BJ) relaxations of an anion, with its vibrations, and its single points in four functionals and with spin–orbit coupling, in PySCF, 3 runs (2 to 4 atoms): 126 to 1,082 s each on 4 vCPUs (AMD EPYC).", "CCSD(T) in a quadruple-zeta basis, in PySCF, 3 runs (2 atoms): 75 to 162 s each on 8 vCPUs (AMD EPYC)."]}